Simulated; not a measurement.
{"formula": "LaRhIrO6", "space_group": "P-31c", "property": "relaxed structure and formation energy", "method": {"name": "r²SCAN", "program": "our DFT code", "known_error": "On oxides and halides in our tests, it missed measured formation enthalpies by 0.07 eV per atom and volumes by 1% on average. Its competing phases and elements may have used any of our builds. Put on one zero, their energies agreed within 0.13 meV per atom in nine of ten, but about one magnetic run in fifty ended in another state."}, "notes": ["A learned potential took the relaxation's first steps, and DFT finished it. No distortion of lower symmetry was looked for, except any that an order of spins or orbitals brings, so the crystal may be unstable against one.", "The values with spin–orbit coupling rest on a further run, with no atom moved and the spins started along c. All the others leave it out. In our tests on six compounds, our DFT code and VASP differed by 0.01 eV per atom on average in the coupling's effect on the formation energy.", "The hull is built from a list of measured and predicted phases of these elements, in the same method. Most of those were relaxed by a learned potential and then loosely by DFT, which in a few left the potential's cell as it was.", "In our tests the cohesive energies of 22 transition metals missed by 0.4 eV per atom on average, and a compound carries its elements' errors in proportion.", "The formation energy is relative to double hcp La, fcc Rh, fcc Ir and O₂ molecules.", "Our list of phases has no other structure of this formula, so none was compared.", "The magnetic orders were compared without spin–orbit coupling, which is strong on Rh and Ir, and can change which is lowest.", "r²SCAN can choose the wrong magnetic order, or give one to a crystal that really has none."], "caution": "Some of these results are doubtful; see the notes after them.", "structure": {"cell": {"a": 5.223, "c": 10.284}, "sites": [["La", "2b", 0, 0, 0], ["Rh", "2c", "1/3", "2/3", 0.25], ["Ir", "2d", "2/3", "1/3", 0.25], ["O", "12i", 0.007, 0.3706, 0.6461]], "relaxed_in": "r²SCAN", "before_relaxation": {"source": "a calculated one from the Alexandria database", "space_group": "P-31c", "cell": {"a": 5.29, "c": 10.283}, "sites": [["La", "2b", 0, 0, 0], ["Rh", "2c", "1/3", "2/3", 0.25], ["Ir", "2d", "2/3", "1/3", 0.25], ["O", "12i", 0.0063, 0.3695, 0.6448]]}}, "values": {"formation_energy_eV_per_atom": -1.68, "energy_above_hull_meV_per_atom": 47, "cohesive_energy_eV_per_atom": 5.41, "band_gap_eV": 0.39, "gap_is_direct": false, "least_direct_gap_eV": 0.52, "density_g_per_cm3": 7.24, "volume_Å3_per_atom": 13.5, "magnetic_order": "antiferromagnetic", "kind_of_order_is_decided_in_this_method": true, "net_moment_μB_per_formula_unit": 0.0, "formation_energy_with_spin_orbit_eV_per_atom": -1.695, "band_gap_with_spin_orbit_eV": 0.36, "dimensions_of_bonding": 3, "is_polar": false, "nearest_neighbours_Å": {"Ir–O": 1.95, "Rh–O": 2.0, "La–O": 2.44}, "neighbours": {"La": "6 O at 2.44 Å [LaO₆ octahedron, angles 86 to 94°]", "Rh": "6 O at 2.00 Å [RhO₆ octahedron, angles 79 to 94°]", "Ir": "6 O at 1.95 Å [IrO₆ octahedron, angles 82 to 93°]", "O": "1 Ir at 1.95 Å, 1 Rh at 2.00 Å (Ir–O–Rh 100°) and 1 La at 2.44 Å"}, "shortest_distances_of_other_pairs_Å": {"Rh–Ir": 3.02, "La–Rh": 3.96, "La–Ir": 3.96}, "lowest_mixture_of_other_formulas": [{"formula": "La2IrO6", "space_group": "P2_1/c", "share_of_atoms": 0.5, "formation_energy_eV_per_atom": -2.475, "structure_is_from": "Alexandria"}, {"formula": "Rh2IrO6", "space_group": "P4_2/mnm", "share_of_atoms": 0.5, "formation_energy_eV_per_atom": -0.979, "structure_is_by_analogy": true}], "energy_above_that_mixture_meV_per_atom": 47}, "notes_on_the_results": {"notes": ["Through its 6 O, La shares corners with 6 Rh and 6 Ir. Through its 6 O, Rh shares edges with 3 Ir, and corners with 6 La. Through its 6 O, Ir shares edges with 3 Rh, and corners with 6 La.", "The band gap is indirect, from a point near k = (0.66, −0.33, 0.02) to A. The least direct gap lies at a point near k = (0.34, 0.32, 0.05). Here k is in the reciprocal axes of the conventional cell.", "Without a U, the gap in r²SCAN of a compound with moments on an open d shell can be several times too narrow."]}, "run_times": {"relaxation_and_ground_state": ["The learned potential PET-MAD, first guess at the structure, which DFT may not use (18 atoms): 11 s on 4 vCPUs (Intel Xeon).", "Our DFT code, r²SCAN single point, 2 runs (18 atoms): 11 s (48 k-points, spin-polarised) and 13 s (150 k-points, light settings) on 4 vCPUs (AMD EPYC).", "Our DFT code, r²SCAN single point, 12 runs (spin-polarised): from 8 s (18 atoms, 150 k-points, light settings) to 29 s (36 atoms, 96 k-points, light settings) on 16 vCPUs (AMD EPYC), summing to 3.9 min.", "Our DFT code, r²SCAN relaxation, 2 runs (18 atoms, spin-polarised): 10 s (196 k-points, 2 steps) and 16 s (75 k-points, 6 steps) on 16 vCPUs (AMD EPYC).", "Our DFT code, r²SCAN single point, 5 runs (spin-polarised, light settings): from 14 s to 25 s (both of those: 18 atoms, 150 k-points) on 16 vCPUs (AMD EPYC), summing to 1.8 min.", "Our DFT code, r²SCAN single point with band energies, 3 runs (18 atoms, 196 k-points, spin-polarised): from 16 s (bands at 20 k-points) to 29 s (bands at 24 k-points) on 16 vCPUs (AMD EPYC), summing to 73 s.", "Our DFT code, r²SCAN single point with band energies (18 atoms, 75 k-points, bands at 12 k-points, spin-polarised): 27 s on 4 vCPUs (AMD EPYC).", "Our DFT code, r²SCAN+SOC single point with band energies (18 atoms, 75 k-points, bands at 12 k-points): 91 s on 16 vCPUs (AMD EPYC).", "Together these used 2.4 vCPU-hours."]}}